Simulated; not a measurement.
{"formula": "Na(H3PO4)(HSO4)", "space_group": "P2_1", "property": "piezoelectric response", "method": {"name": "r²SCAN+rVV10, from the Berry phases and stresses of strained cells, the Born charges and the vibrations at Γ, at 0 K, with the response to a field in r²SCAN", "program": "dft", "known_error": "In our tests of r²SCAN on three crystals like wurtzite, d₃₃ was 2 to 20% from the measured one, and a soft crystal's coefficients, or those whose electrons' and atoms' parts largely cancel, can be much further off."}, "notes": ["The H nuclei's zero-point motion is left out, and can change the response greatly where a hydrogen bond is short or a group of atoms turns easily.", "The coefficients are the independent ones of one domain, in Voigt's notation, with x along a and y in the plane of a and b. e is for a held strain, and d for a free crystal. Both change sign in the inverted crystal.", "The remaining notes are on the crystal's structure and ground state.", "The gap in r²SCAN+rVV10 is typically 20 to 30% too narrow, by our tests."], "values": {"largest_longitudinal_e_C_per_m2": 0.62, "largest_longitudinal_d_pC_per_N": 14.3, "largest_shear_d_pC_per_N": 16.5, "size_of_hydrostatic_d_pC_per_N": 8.0, "largest_longitudinal_g_mV_m_per_N": 263, "largest_thickness_coupling_k2_percent": 12.9, "largest_shear_thickness_coupling_k2_percent": 8.7, "largest_clamped_film_e31f_C_per_m2": 0.24, "largest_harvesting_figure_GPa": 1.1, "e_C_per_m2": {"e14": -0.14, "e16": 0.3, "e21": 0.33, "e22": 0.56, "e23": 0.03, "e25": -0.17, "e34": 0.13, "e36": -0.12}, "d_pC_per_N": {"d14": -3.4, "d16": 10.2, "d21": 1.8, "d22": 14.3, "d23": -8.1, "d25": -2.2, "d34": 6.0, "d36": -2.6}, "elastic_constants_GPa": {"C11": 46.7, "C12": 28.0, "C13": 19.2, "C22": 46.7, "C23": 21.9, "C33": 38.7, "C44": 18.9, "C55": 16.3, "C66": 27.5, "C15": 0.6, "C25": -9.5, "C35": 0.4, "C46": -7.4}}, "structure": {"cell": {"a": 5.416, "b": 6.71, "c": 8.483, "beta": 96.43}, "sites": [["Na", "2a", 0.0133, 0, 0.4461], ["H", "2a", 0.0884, 0.6398, 0.927], ["H", "2a", 0.1552, 0.5504, 0.2476], ["H", "2a", 0.4325, 0.0427, 0.868], ["H", "2a", 0.4556, 0.516, 0.7761], ["P", "2a", 0.1235, 0.251, 0.8803], ["S", "2a", 0.4588, 0.2676, 0.3613], ["O", "2a", 0.0105, 0.6374, 0.2664], ["O", "2a", 0.0466, 0.7643, 0.9853], ["O", "2a", 0.1799, 0.4596, 0.8286], ["O", "2a", 0.2862, 0.2766, 0.4802], ["O", "2a", 0.2798, 0.7684, 0.5791], ["O", "2a", 0.3622, 0.1361, 0.9429], ["O", "2a", 0.3999, 0.0609, 0.2801], ["O", "2a", 0.3999, 0.4234, 0.2396]], "relaxed_in": "r²SCAN+rVV10", "starting_structure": "a calculated one from the Materials Project"}, "ground_state": {"method": "r²SCAN+rVV10", "program": "dft", "energy_above_hull_meV_per_atom": 0, "magnetic_order": "none"}, "notes_on_the_results": {"notes": ["The longitudinal e is largest in size along (x, y, z) = (−0.53, 0.81, 0.27), at +0.62 C/m². Of that, +0.05 comes from the electrons with the atoms held, and +0.57 from the atoms' shifts.", "A plate's most nearly longitudinal thickness vibration has a coupling k² of up to 12.9%, with the plate's normal along b. Along it, the static permittivity with the cell held is 5.2, and the stiffness against stretching is 47 GPa. A shear thickness vibration's k² is up to 8.7%, with the normal along (x, y, z) = (−0.90, 0.00, 0.43). Its motion is along (x, y, z) = (0.00, 1.00, 0.00), with an e of 0.37 C/m² in size and a stiffness at zero field of 31.6 GPa. The static permittivity along that normal is 5.2.", "In a film that its substrate holds in the plane, the transverse coefficient e₃₁,f, which is the charge on its faces for a stretch in the plane, is up to 0.24 C/m² in size, with the film's normal along b. With that normal, e₃₁,f is −0.24 C/m² for a stretch along (x, y, z) = (0.25, 0.00, 0.97), against +0.01 for one across that. Of the −0.24, +0.06 comes from the electrons with the atoms held, and −0.30 from the atoms' shifts. The harvesting figure e₃₁,f²/ε is up to 1.1 GPa, with the normal along b, where the film's relative permittivity is 5.9.", "In size, the largest longitudinal d is 14.3 pC/N, along b. The largest voltage coefficient g of a plate with electrodes on its faces, which is d over the free crystal's permittivity, both along its normal, is 263 mV m/N, along b. The largest shear coefficient of any cut is 16.5 pC/N in size, with the field along (x, y, z) = (0.06, 0.78, 0.62), and the shear in a plane that contains the field. The hydrostatic coefficient, which is the polarisation that an equal pressure on all sides gives, is 8.0 pC/N in size. For a field along the polar axis, in whichever sense gives the larger result, the least of the three principal strain coefficients is −8.2 pC/N."]}, "run_times": {"this_property": ["r²SCAN+rVV10 finite-difference Γ-point phonons with their ground state (30 atoms, 36 k-points): 6.4 min on 16 vCPUs (AMD EPYC).", "r²SCAN DFPT permittivity and Born charges with their ground state (30 atoms, 36 k-points, further k-points of its own for the field's response): 15 s on 16 vCPUs (AMD EPYC).", "r²SCAN+rVV10 single point with Berry-phase polarisation, 9 runs (30 atoms, 60 k-points): 8 to 13 s each on 16 vCPUs (AMD EPYC), summing to 95 s.", "Together these used 2.2 vCPU-hours."]}}